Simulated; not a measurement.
{"material": "amorphous SiO₂/largely crystalline HfO₂ with an oxide layer of 75% Yb and 25% In", "family": "dipole layers between amorphous silica and largely crystalline hafnia", "design": {"dopant": "Yb", "codopant": "In", "share": 25}, "added_cations_1e14_per_cm2": {"In": 1.81, "Yb": 5.44}, "method": "Learned potentials made this structure. NEP89 quenched the two films, and PET-MAD relaxed them, and then, with every mass set to 25 u, melted the middle of the stack at 5000 K, held it at 3200 K for 4.5 ps, cooled it to 1400 K in 9 ps and then to 100 K, and relaxed it. r²SCAN in VASP at 420 eV (PAW, Γ point, dipole correction) then relaxed it for up to 12 steps, towards 0.12 eV/Å. Atoms tagged 0 stayed where the potentials put them, and those tagged 2 moved as one body. A threshold shift is the vacuum step of a blank, which is the same stack with a layer of HfO₂, less this stack's. The learned potential is poor for open 4f shells, so it melted Lu in place of Yb, and only the DFT relaxation tells the two apart. There Yb is trivalent, with its 4f electrons held in the core, so their levels are left out of the gap. Our DFT code has no PAW file of Eu, Gd or Yb with 4f in the core, so VASP calculated these cells. The undoped ones are our DFT code's.", "check_against_measurements": "This method missed its check: for six elements, differences between mean shifts were 0.32 V off, where 0.25 was allowed and predicting no change gives 0.44. That supports a large change's direction, and not its size. The other quantities are unchecked. No measured shift was compared for In. No measured shift was compared for Yb.", "limits": "There is no silicon channel, gate metal or fixed charge, and the layer was put at the interface by hand. The potentials have no explicit long-range electrostatics. PET-MAD's energies favour large dipoles more than r²SCAN's do, so it probably exaggerates differences between layers. The slab's free faces can set its gap. The melt's height is fixed by an assumed volume for each oxide, which the added thickness mostly repeats.", "note": "This is one small glass. Its step scatters from glass to glass by 0.6 to 1.2 V, depending on the layer, so only the mean of many is a prediction. A state's shares are of its weight inside VASP's PAW spheres, and another division would give other shares.", "zero_of_the_shifts": "The blank only adds HfO₂ to HfO₂, which should shift nothing, yet its vacuum step lies 0.26 ± 0.05 V from that of the stack with no layer, for an unknown cause. So the zero of these shifts is unsure by about that much, and those from the blank were mostly more negative than the measured ones. This layer's mean shift is negative from the blank and positive from the stack with no layer, so the calculation doesn't show which way it moves a threshold.", "threshold_shift_of_all_cells_V": {"mean": -0.165, "standard_error": 0.072, "cells": 125, "mean_from_the_stack_with_no_layer": 0.103}, "r2SCAN": {"vacuum_step_hafnia_less_silica_eV": -0.666, "slab_gap_eV": 3.703, "highest_filled_state_shares": {"O": 0.94, "Si": 0.0, "Hf": 0.06, "Yb": 0.0, "In": 0.0}, "lowest_empty_state_shares": {"O": 0.36, "Si": 0.02, "Hf": 0.2, "Yb": 0.09, "In": 0.33}, "threshold_shift_V": -0.961, "largest_force_left_eV_per_angstrom": 0.073, "dopants": {"In": {"effective_coordination_number": 4.19, "oxygen_bond_angstrom": 2.079, "share_of_its_oxygens_on_Si": 0.56, "share_of_its_oxygens_on_Hf": 0.44}, "Yb": {"effective_coordination_number": 5.62, "oxygen_bond_angstrom": 2.201, "share_of_its_oxygens_on_Si": 0.45, "share_of_its_oxygens_on_Hf": 0.45}}, "Si_O_Si_bridges": 42, "oxygens_on_one_Si": 12, "O_O_bonds": 0}, "structure_from_the_learned_potentials": {"cell_angstrom": [10.5, 10.5, 29.0], "elements": "O O O Si O Si Si Si O O O O O O Si O Si Si O O O O O O Si O Si O O Si Si Si O Si O O O Si Si O O O O O O O O Si O O O Si O Si O O O O O O Si O Si O Si O Si O Si O Si O O O O O O O Hf O O O O O O Hf Hf Hf O Hf O Hf O O Hf O O O O O O O O O O Hf O O Hf O O O O Hf O Hf Hf O O O O Hf O Hf O O Hf O O O Hf Hf O O Hf Hf Hf Hf O Hf Hf O O Hf Yb Yb Yb In O Yb O O Yb O O O O In O O O O Yb O", "tags": "10100011111111100111100011000101010111110011101110101110000000100111000011211211212212221111122212121121122211221111222221211221111121222221222111111111111111111111", "positions_angstrom": [[4.255, 8.382, 10.846], [4.009, 0.845, 5.732], [1.254, 2.807, 12.576], [4.506, 9.771, 5.847], [3.148, 3.468, 6.199], [2.521, 4.906, 6.796], [2.958, 4.913, 9.707], [9.045, 2.954, 9.258], [5.268, 10.324, 12.274], [9.209, 6.091, 10.624], [9.371, 3.458, 13.035], [9.9, 0.903, 12.032], [1.421, 5.3, 9.996], [10.068, 8.987, 13.136], [4.704, 9.946, 10.775], [4.399, 2.02, 8.092], [7.486, 9.611, 6.038], [4.098, 2.142, 9.702], [3.476, 3.193, 13.718], [3.688, 0.657, 10.355], [7.806, 9.899, 12.422], [7.993, 0.663, 5.897], [10.472, 0.589, 6.282], [8.596, 8.468, 5.624], [6.486, 9.715, 13.252], [6.577, 7.029, 11.126], [9.773, 7.464, 6.18], [3.448, 8.718, 5.136], [9.188, 4.302, 8.309], [1.866, 3.179, 14.059], [3.411, 1.947, 6.795], [7.84, 6.055, 11.554], [0.634, 7.739, 5.29], [10.26, 2.516, 12.013], [2.069, 1.305, 7.453], [0.631, 7.385, 15.014], [8.72, 8.103, 15.434], [9.354, 9.873, 11.946], [0.389, 6.32, 10.761], [7.717, 2.686, 10.125], [2.666, 6.396, 6.088], [0.243, 10.16, 8.677], [9.325, 9.182, 10.461], [3.002, 3.302, 9.963], [1.605, 4.686, 14.646], [9.349, 5.873, 6.107], [5.911, 9.95, 9.704], [10.171, 8.662, 14.737], [0.784, 7.724, 10.019], [8.902, 1.745, 8.175], [5.292, 2.639, 10.672], [9.834, 4.478, 6.821], [0.733, 6.259, 12.29], [6.716, 3.09, 11.305], [10.196, 2.931, 10.419], [1.863, 9.152, 6.976], [10.144, 7.732, 7.757], [6.03, 9.548, 5.266], [9.42, 3.087, 6.016], [0.948, 4.583, 6.97], [9.185, 1.55, 6.575], [3.348, 5.159, 8.153], [5.148, 7.074, 10.323], [7.209, 9.273, 7.601], [2.166, 7.961, 5.862], [6.696, 2.406, 12.774], [10.303, 8.679, 9.177], [7.017, 4.655, 11.538], [1.078, 0.036, 7.337], [4.611, 9.432, 7.445], [5.838, 8.989, 8.399], [5.655, 7.423, 8.788], [5.737, 2.415, 18.105], [0.649, 7.758, 20.164], [1.624, 4.298, 23.812], [5.498, 5.779, 18.198], [1.241, 0.398, 17.799], [4.063, 0.788, 23.862], [9.571, 0.872, 17.566], [4.971, 10.385, 17.221], [1.659, 2.551, 21.855], [8.513, 1.404, 19.134], [1.623, 0.798, 23.808], [6.875, 7.792, 23.813], [9.093, 4.818, 15.818], [5.5, 4.292, 22.339], [0.252, 4.294, 22.336], [8.168, 6.041, 23.436], [0.232, 4.342, 20.174], [7.044, 2.477, 19.764], [6.208, 7.946, 16.77], [1.482, 5.954, 19.724], [9.818, 9.338, 18.342], [4.065, 4.29, 23.863], [5.5, 0.79, 22.34], [9.313, 0.793, 23.864], [3.49, 0.001, 14.618], [1.661, 9.542, 21.854], [7.751, 10.275, 17.207], [9.316, 4.292, 23.862], [8.326, 6.644, 18.436], [0.608, 5.802, 17.85], [9.632, 2.545, 22.046], [3.134, 2.172, 18.73], [3.161, 8.313, 16.864], [8.167, 9.54, 23.438], [9.637, 9.546, 22.049], [4.384, 2.54, 22.049], [6.44, 1.19, 16.516], [2.707, 4.264, 19.837], [6.91, 6.043, 21.853], [9.635, 6.043, 22.043], [8.306, 2.029, 16.242], [4.233, 4.121, 18.561], [5.744, 7.667, 19.99], [9.513, 4.618, 17.736], [8.166, 2.542, 23.439], [4.385, 9.539, 22.046], [6.911, 9.537, 21.855], [6.875, 4.294, 23.809], [1.625, 7.791, 23.806], [4.275, 0.587, 18.908], [1.661, 6.039, 21.85], [8.275, 8.384, 17.412], [10.464, 10.004, 15.582], [4.385, 6.04, 22.046], [0.249, 0.796, 22.339], [3.229, 9.437, 19.32], [0.597, 0.85, 20.229], [5.682, 4.205, 20.213], [1.163, 9.587, 19.468], [1.319, 2.673, 19.596], [9.317, 7.791, 23.859], [3.093, 6.5, 18.68], [0.252, 7.792, 22.334], [5.503, 7.79, 22.339], [2.916, 6.04, 23.435], [2.915, 2.542, 23.437], [4.065, 7.79, 23.863], [6.863, 5.906, 19.666], [2.916, 9.539, 23.437], [6.909, 2.541, 21.856], [6.872, 0.791, 23.809], [4.598, 7.72, 18.299], [10.298, 5.554, 13.94], [4.543, 8.757, 15.34], [7.801, 3.349, 14.56], [1.899, 0.303, 15.839], [6.491, 4.99, 14.825], [4.759, 1.55, 13.637], [5.673, 0.908, 20.228], [6.287, 0.094, 14.613], [2.223, 6.418, 16.3], [8.004, 4.186, 19.082], [0.013, 2.834, 17.982], [8.341, 6.363, 13.077], [4.155, 5.787, 10.456], [7.118, 6.855, 14.765], [5.66, 2.566, 15.283], [6.033, 8.246, 13.7], [1.376, 2.136, 15.156], [3.444, 4.501, 16.816], [4.447, 4.638, 14.993], [3.944, 6.675, 14.986]]}, "structure_after_r2SCAN": {"cell_angstrom": [10.5, 10.5, 29.0], "elements": "O O O Si O Si Si Si O O O O O O Si O Si Si O O O O O O Si O Si O O Si Si Si O Si O O O Si Si O O O O O O O O Si O O O Si O Si O O O O O O Si O Si O Si O Si O Si O Si O O O O O O O Hf O O O O O O Hf Hf Hf O Hf O Hf O O Hf O O O O O O O O O O Hf O O Hf O O O O Hf O Hf Hf O O O O Hf O Hf O O Hf O O O Hf Hf O O Hf Hf Hf Hf O Hf Hf O O Hf Yb Yb Yb In O Yb O O Yb O O O O In O O O O Yb O", "tags": "10100011111111100111100011000101010111110011101110101110000000100111000011211211212212221111122212121121122211221111222221211221111121222221222111111111111111111111", "positions_angstrom": [[4.178, 8.374, 10.754], [4.009, 0.845, 5.732], [1.204, 2.677, 12.517], [4.506, 9.771, 5.847], [3.148, 3.468, 6.199], [2.521, 4.906, 6.796], [2.915, 4.914, 9.696], [9.029, 2.953, 9.242], [5.208, 10.282, 12.19], [9.164, 6.089, 10.561], [9.319, 3.402, 12.948], [9.828, 0.848, 11.948], [1.376, 5.323, 9.91], [9.991, 8.906, 13.014], [4.629, 9.936, 10.707], [4.399, 2.02, 8.092], [7.486, 9.611, 6.038], [4.042, 2.148, 9.685], [3.41, 3.135, 13.593], [3.623, 0.66, 10.316], [7.737, 9.853, 12.338], [7.993, 0.663, 5.897], [10.472, 0.589, 6.282], [8.596, 8.468, 5.624], [6.416, 9.644, 13.149], [6.53, 7.024, 11.098], [9.773, 7.464, 6.18], [3.448, 8.718, 5.136], [9.188, 4.302, 8.309], [1.812, 3.094, 13.984], [3.411, 1.947, 6.795], [7.796, 6.045, 11.494], [0.634, 7.739, 5.29], [10.212, 2.448, 11.953], [2.069, 1.305, 7.453], [0.524, 7.313, 14.896], [8.628, 8.023, 15.326], [9.276, 9.826, 11.861], [0.344, 6.307, 10.722], [7.687, 2.68, 10.075], [2.666, 6.396, 6.088], [0.243, 10.16, 8.677], [9.222, 9.159, 10.367], [2.937, 3.3, 9.937], [1.503, 4.605, 14.532], [9.349, 5.873, 6.107], [5.873, 9.969, 9.683], [10.063, 8.588, 14.619], [0.744, 7.745, 10.041], [8.902, 1.745, 8.175], [5.241, 2.657, 10.624], [9.834, 4.478, 6.821], [0.694, 6.165, 12.24], [6.676, 3.078, 11.244], [10.186, 2.904, 10.377], [1.863, 9.152, 6.976], [10.144, 7.732, 7.757], [6.03, 9.548, 5.266], [9.42, 3.087, 6.016], [0.948, 4.583, 6.97], [9.185, 1.55, 6.575], [3.348, 5.159, 8.153], [5.103, 7.062, 10.302], [7.209, 9.273, 7.601], [2.166, 7.961, 5.862], [6.647, 2.353, 12.682], [10.274, 8.68, 9.162], [6.977, 4.644, 11.46], [1.078, 0.036, 7.337], [4.611, 9.432, 7.445], [5.838, 8.989, 8.399], [5.655, 7.423, 8.788], [5.563, 2.285, 17.893], [0.471, 7.63, 19.923], [1.418, 4.167, 23.534], [5.288, 5.655, 17.976], [1.135, 0.274, 17.628], [3.857, 0.658, 23.584], [9.458, 0.747, 17.374], [4.86, 10.264, 16.986], [1.453, 2.42, 21.578], [8.312, 1.265, 18.902], [1.417, 0.667, 23.531], [6.67, 7.661, 23.535], [8.969, 4.706, 15.682], [5.295, 4.161, 22.061], [0.047, 4.164, 22.059], [7.963, 5.91, 23.159], [0.048, 4.216, 19.904], [6.866, 2.34, 19.529], [6.091, 7.841, 16.607], [1.306, 5.838, 19.466], [9.707, 9.212, 18.147], [3.86, 4.16, 23.585], [5.294, 0.659, 22.062], [9.108, 0.663, 23.587], [3.41, -0.076, 14.403], [1.455, 9.412, 21.577], [7.652, 10.147, 16.995], [9.111, 4.162, 23.585], [8.17, 6.506, 18.265], [0.449, 5.67, 17.62], [9.426, 2.415, 21.769], [2.979, 2.034, 18.546], [2.988, 8.287, 16.631], [7.961, 9.41, 23.16], [9.431, 9.415, 21.771], [4.178, 2.41, 21.772], [6.351, 1.075, 16.348], [2.524, 4.162, 19.55], [6.705, 5.912, 21.576], [9.429, 5.912, 21.766], [8.21, 1.903, 16.07], [4.081, 3.917, 18.343], [5.552, 7.529, 19.759], [9.365, 4.483, 17.591], [7.96, 2.412, 23.162], [4.18, 9.409, 21.769], [6.706, 9.406, 21.578], [6.67, 4.164, 23.532], [1.419, 7.66, 23.528], [4.115, 0.45, 18.65], [1.456, 5.908, 21.573], [8.148, 8.281, 17.287], [10.347, 9.958, 15.423], [4.18, 5.91, 21.769], [0.044, 0.665, 22.062], [3.098, 9.317, 19.101], [0.4, 0.727, 19.975], [5.491, 4.071, 19.964], [1.032, 9.456, 19.271], [1.162, 2.537, 19.359], [9.111, 7.66, 23.581], [2.858, 6.476, 18.421], [0.047, 7.661, 22.057], [5.298, 7.659, 22.062], [2.711, 5.909, 23.157], [2.71, 2.411, 23.16], [3.86, 7.659, 23.585], [6.669, 5.763, 19.412], [2.711, 9.408, 23.159], [6.703, 2.41, 21.579], [6.667, 0.66, 23.532], [4.423, 7.598, 18.089], [10.192, 5.472, 13.863], [4.431, 8.688, 15.173], [7.718, 3.258, 14.449], [1.839, 0.156, 15.685], [6.415, 4.904, 14.642], [4.684, 1.492, 13.515], [5.488, 0.773, 19.975], [6.212, 0.026, 14.494], [2.102, 6.322, 16.135], [7.797, 4.048, 18.85], [-0.156, 2.687, 17.782], [8.291, 6.338, 13.014], [4.114, 5.774, 10.458], [6.99, 6.783, 14.69], [5.587, 2.488, 15.15], [5.944, 8.175, 13.57], [1.384, 2.05, 15.103], [3.308, 4.385, 16.637], [4.389, 4.554, 14.859], [3.886, 6.58, 14.889]]}, "run_times": ["melt and quench of 2 cells with the learned potential PET-MAD, 64 runs (164 atoms): 4,088 to 6,541 s each on 4 vCPUs (AMD EPYC).", "r²SCAN relaxation in VASP, 127 runs (164 atoms): 902 to 9,894 s each on 16 vCPUs (AMD EPYC, Intel Xeon).", "HSE06 single point in VASP, 4 runs (164 atoms): 1,234 to 2,274 s each on 16 vCPUs (AMD EPYC).", "r²SCAN relaxation in VASP, with no result as it passed its time limit: 24,004 s on 16 vCPUs (AMD EPYC)."]}